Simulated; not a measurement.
{"material": "TiPt₈ on InAs(001)", "family": "metallic compounds on III–V and II–VI semiconductors", "design": {"semiconductor": "InAs", "face": "(001)", "contact": "TiPt8"}, "name": "TiPt₈ on InAs(001)", "semiconductor": "InAs", "semiconductor_face": "(001)", "contact": "TiPt8", "contact_structure": "relaxed from COD 1522696", "contact_space_group": "I4/mmm", "spin": "none, so any magnetic order is left out", "terminating_element": null, "segregated_element": null, "method": "Periodic cells of alternating semiconductor and contact, each with two interfaces and its own orientation of the contact, which takes the strain. The learned potential PET-MAD chose each cell's endings and arrangement. Our DFT code then relaxed all but the semiconductor's middle in r²SCAN (PAW, 480 eV). A barrier joins r²SCAN's Fermi level to the bulk's HSE06 band edges through the electrostatic potential in that middle, with spin–orbit coupling in the valence edge. It and the interface energy are means of the cell's two interfaces. The interface energy is against the bulk semiconductor and the strained contact, whose strain energy is the learned potential's, at the chemical potentials given, which are in the middle of any range that is left free, and against the pure element for any added atoms. That with no reservoir has each cell at the potentials that favour it least, of those that the two crystals allow. A relaxation has settled once its forces are under 0.12 eV/Å and the next step promises under 0.03 eV, or once they are under 0.35 eV/Å and two steps have gained under 0.03 eV.", "check_against_measurements": {"summary": "This method failed its comparison with measurements on such contacts. Against 47 published barriers of cleanly laid contacts on III–V crystals, nearly all pure metals and two on an antimony-covered face, it was 0.30 eV off (root mean square), and 0.19 eV too low on average. The difference between two contacts on one crystal was 0.22 eV off, which is worse than the 0.17 eV of predicting none, though the difference between two semiconductors under one metal did beat that. These compounds, the ordered alloys and interface energies are unchecked. So these values are this method's, and aren't known to be a real contact's.", "properties": {}}, "notes": ["arsenic's chemical potential is against its layers as r²SCAN relaxed them, which lie much further apart than in grey arsenic", "every interface is clean and at 0 K; the search lets the outer 3 to 4 Å of each crystal mix, which for a reactive metal can take up most or all of the contact, as that may be only 11 Å thick", "the search is short and can miss the lowest arrangement, and the barriers have no image lowering or band bending", "the k-mesh is shifted to leave out the zone's centre, so states at a band's very edge aren't sampled; a negative barrier means that the Fermi level lies in the band, and its size is rough", "VASP supplied the band edges' small steps from the k-mesh to the true extrema, and the spin–orbit shift"], "caution": "Some of these results are doubtful; see the notes after them.", "electron_barrier_eV": -0.27, "hole_barrier_eV": 0.52, "hse06_band_gap_eV": 0.25, "interface_energy_J_per_m2": 0.32, "interface_energy_with_no_reservoir_J_per_m2": 0.54, "values_are": "means over the cells", "cells_without_a_result": 0, "barrier_standard_error_eV": 0.08, "barrier_standard_error_is": "from the 0.14 eV by which such a contact's cells usually scatter", "chemical_potentials_against_the_elements_eV": {"In": -0.39, "As": -0.39, "Ti": -2.2, "Pt": -0.28}, "cells": [{"contact_face": "(110)", "contact_strains_percent": [-1.2, -1.9], "area_angstrom2": 111.9, "formula": "As47In50Pt120Ti15", "electron_barrier_eV": -0.19, "hole_barrier_eV": 0.44, "interface_energy_J_per_m2": 0.34, "k_mesh": [4, 2, 1], "largest_force_eV_per_angstrom": 0.059, "relaxation_settled": true, "thickest_mixed_layer_angstrom": 0.0, "contact_atoms": 135, "contact_atoms_over_3.6_angstrom_from_the_semiconductors": 101, "structure_from_the_learned_potential": {"lattice_angstrom": [[4.319, 4.319, 0.0], [-12.957, 12.957, 0.0], [-3.892, 3.949, 42.337]], "species": ["Pt", "Pt", "Pt", "Pt", "Ti", "Pt", "Ti", "Ti", "Pt", "Pt", "Pt", "Pt", "Pt", "Ti", "Ti", "Pt", "Pt", "Pt", "Pt", "Pt", "Pt", "Pt", "Pt", "Pt", "Pt", "Pt", "Pt", "Pt", "Pt", "Pt", "As", "As", "In", "In", "In", "In", "In", "In", "In", "As", "As", "As", "As", "As", "As", "In", "In", "In", "In", "In", "In", "As", "As", "As", "As", "As", "As", "In", "In", "In", "In", "In", "In", "As", "As", "As", "As", "As", "As", "In", "In", "In", "In", "In", "In", "As", "As", "As", "As", "As", "As", "In", "In", "In", "In", "In", "In", "As", "As", "As", "As", "As", "As", "In", "In", "In", "In", "In", "In", "As", "As", "As", "As", "As", "As", "In", "In", "In", "In", "In", "In", "As", "As", "As", "As", "As", "As", "In", "In", "In", "In", "In", "In", "In", "As", "As", "As", "Pt", "Pt", "Pt", "Pt", "Pt", "Pt", "Pt", "Pt", "Pt", "Pt", "Pt", "Pt", "Pt", "Pt", "Pt", "Ti", "Pt", "Pt", "Ti", "Pt", "Ti", "Pt", "Pt", "Pt", "Ti", "Pt", "Ti", "Pt", "Pt", "Pt", "Pt", "Pt", "Pt", "Pt", "Pt", "Pt", "Pt", "Pt", "Pt", "Pt", "Pt", "Pt", "Pt", "Pt", "Pt", "Pt", "Pt", "Pt", "Pt", "Pt", "Pt", "Pt", "Pt", "Pt", "Pt", "Pt", "Pt", "Pt", "Pt", "Pt", "Ti", "Ti", "Ti", "Ti", "Ti", "Pt", "Pt", "Pt", "Pt", "Pt", "Pt", "Pt", "Pt", "Pt", "Pt", "Pt", "Pt", "Pt", "Pt", "Pt", "Pt", "Pt", "Pt", "Pt", "Pt", "Pt", "Pt", "Pt", "Pt", "Pt", "Pt", "Pt", "Pt", "Pt", "Pt", "Pt", "Pt", "Pt", "Pt", "Pt", "Pt", "Pt", "Pt", "Pt", "Pt"], "cartesian_positions_angstrom": [[0.032, 6.332, -15.953], [-7.73, 12.396, -15.876], [-4.273, 10.706, -15.881], [-1.61, 2.963, -15.902], [-2.523, 5.519, -15.909], [3.498, 4.566, -15.874], [-6.042, 7.184, -15.867], [0.925, 3.763, -15.884], [-11.205, 14.181, -15.846], [-6.946, 9.72, -15.84], [-10.349, 11.457, -15.828], [-3.463, 7.985, -15.838], [-0.77, 9.047, -15.843], [-5.159, 13.248, -15.83], [-8.601, 14.962, -15.821], [1.788, 5.509, -13.956], [-6.92, 14.039, -13.931], [-0.791, 4.644, -13.957], [2.654, 2.903, -13.923], [-6.065, 11.49, -13.903], [-9.474, 13.256, -13.888], [-1.674, 7.255, -13.886], [-3.393, 3.793, -13.885], [-2.544, 9.783, -13.87], [-5.173, 8.872, -13.82], [-7.753, 8.107, -13.82], [-12.01, 12.342, -13.74], [-8.655, 10.691, -13.676], [-4.253, 6.33, -13.689], [0.077, 2.021, -13.68], [-4.339, 10.685, -12.36], [0.039, 6.309, -12.362], [3.362, 4.546, -11.929], [-1.57, 3.207, -11.869], [-10.881, 14.454, -11.76], [-10.556, 10.818, -11.65], [-5.9, 6.777, -11.607], [-7.164, 10.835, -11.463], [-2.754, 6.803, -11.439], [-6.557, 12.987, -10.029], [-2.196, 8.912, -9.976], [-6.527, 8.735, -9.948], [-10.788, 12.717, -9.844], [-2.214, 4.645, -9.85], [2.182, 3.683, -9.825], [-4.399, 12.905, -8.458], [0.013, 4.381, -8.438], [-4.347, 8.751, -8.409], [-0.106, 8.632, -8.397], [-8.598, 12.947, -8.365], [-8.668, 17.18, -8.326], [-8.639, 10.752, -6.895], [-8.629, 15.056, -6.803], [-4.319, 6.522, -6.916], [-4.33, 10.836, -6.839], [-0.01, 2.163, -6.924], [0.018, 6.494, -6.873], [-2.16, 10.797, -5.344], [-6.478, 10.797, -5.344], [2.16, 6.478, -5.344], [-2.16, 6.478, -5.344], [-10.797, 10.797, -5.344], [2.16, 2.16, -5.344], [-6.478, 8.638, -3.818], [-6.478, 12.957, -3.818], [-2.16, 4.319, -3.818], [-2.16, 8.638, -3.818], [-10.797, 12.957, -3.818], [2.16, 4.319, -3.818], [0.0, 8.638, -2.29], [-4.319, 8.638, -2.29], [4.319, 4.319, -2.29], [0.0, 4.319, -2.29], [-4.319, 12.957, -2.29], [-8.638, 12.957, -2.29], [-4.319, 6.478, -0.764], [-4.319, 10.797, -0.764], [0.0, 2.16, -0.764], [0.0, 6.478, -0.764], [-8.638, 10.797, -0.764], [-8.638, 15.116, -0.764], [2.16, 6.478, 0.764], [-2.16, 6.478, 0.764], [-10.797, 10.797, 0.764], [2.16, 2.16, 0.764], [-2.16, 10.797, 0.764], [-6.478, 10.797, 0.764], [-2.16, 4.319, 2.29], [-2.16, 8.638, 2.29], [-10.797, 12.957, 2.29], [2.16, 4.319, 2.29], [-6.478, 8.638, 2.29], [-6.478, 12.957, 2.29], [4.319, 4.319, 3.818], [0.0, 4.319, 3.818], [-4.319, 12.957, 3.818], [-8.638, 12.957, 3.818], [0.0, 8.638, 3.818], [-4.319, 8.638, 3.818], [0.0, 2.16, 5.344], [0.0, 6.478, 5.344], [-8.638, 10.797, 5.344], [-8.638, 15.116, 5.344], [-4.319, 6.478, 5.344], [-4.319, 10.797, 5.344], [-10.816, 10.692, 6.868], [2.214, 2.066, 6.842], [-2.14, 10.884, 6.911], [-6.473, 10.754, 6.802], [2.166, 6.503, 6.923], [-2.224, 6.635, 6.865], [-2.787, 4.411, 8.264], [-10.382, 12.838, 8.327], [2.59, 4.247, 8.329], [-6.431, 12.829, 8.42], [-6.638, 8.732, 8.474], [-2.46, 8.768, 8.499], [-12.392, 13.087, 9.9], [-4.59, 9.669, 9.984], [-8.37, 11.944, 10.005], [-4.477, 12.948, 10.206], [-0.503, 8.401, 10.266], [-1.797, 5.373, 10.409], [1.385, 3.564, 10.48], [-1.509, 2.335, 10.824], [-5.573, 6.937, 10.868], [-8.19, 14.733, 10.886], [0.458, 1.631, 12.196], [-5.556, 11.177, 12.214], [-8.188, 10.339, 12.216], [-3.825, 5.961, 12.329], [-3.012, 3.42, 12.404], [-6.442, 13.754, 12.35], [-0.408, 4.226, 12.4], [-7.32, 7.714, 12.382], [-4.67, 8.584, 12.42], [-1.244, 6.885, 12.442], [-9.946, 15.478, 12.444], [-11.627, 12.072, 12.431], [-2.124, 9.443, 12.436], [-9.07, 12.913, 12.421], [2.156, 5.105, 12.544], [-6.449, 9.439, 14.323], [-7.304, 11.917, 14.327], [-4.681, 12.961, 14.334], [-9.892, 11.128, 14.369], [-2.092, 5.186, 14.439], [3.922, 4.234, 14.438], [-10.822, 13.698, 14.424], [-3.896, 10.241, 14.409], [-5.543, 6.903, 14.426], [-2.989, 7.689, 14.447], [-1.262, 2.469, 14.46], [0.456, 5.985, 14.465], [-0.419, 8.509, 14.454], [-8.137, 14.659, 14.438], [1.338, 3.419, 14.473], [2.193, 5.109, 16.39], [-11.609, 12.007, 16.367], [-1.267, 6.843, 16.397], [-4.73, 8.575, 16.356], [-8.167, 10.291, 16.31], [-0.388, 4.274, 16.447], [-9.877, 15.493, 16.422], [-3.849, 6.0, 16.42], [-7.304, 7.737, 16.384], [-6.419, 13.757, 16.38], [-3.001, 3.364, 16.432], [0.457, 1.616, 16.436], [-2.153, 9.414, 16.417], [-5.595, 11.143, 16.365], [-9.029, 12.847, 16.379], [-2.12, 5.133, 18.478], [1.345, 3.398, 18.475], [-5.577, 6.866, 18.453], [-4.708, 12.909, 18.425], [-8.158, 14.626, 18.452], [-1.27, 2.497, 18.476], [-10.768, 13.723, 18.456], [-0.412, 8.549, 18.469], [-3.871, 10.285, 18.442], [-7.315, 12.003, 18.429], [0.467, 5.974, 18.515], [3.928, 4.241, 18.507], [-2.999, 7.71, 18.496], [-6.45, 9.438, 18.472], [-9.89, 11.155, 18.473], [-1.264, 6.838, 20.448], [2.194, 5.105, 20.456], [-4.722, 8.573, 20.431], [-8.176, 10.297, 20.425], [-11.625, 12.015, 20.441], [-0.372, 4.295, 20.461], [-9.872, 15.524, 20.453], [-3.831, 6.03, 20.445], [-7.288, 7.764, 20.428], [-6.416, 13.804, 20.433], [-3.014, 3.33, 20.459], [0.444, 1.599, 20.455], [-2.153, 9.385, 20.44], [-5.612, 11.113, 20.427], [-9.061, 12.829, 20.437], [0.467, 5.969, 22.409], [3.921, 4.243, 22.402], [-2.986, 7.705, 22.384], [-6.447, 9.439, 22.38], [-9.903, 11.159, 22.396], [-2.117, 5.131, 22.441], [1.341, 3.399, 22.449], [-5.567, 6.864, 22.418], [-4.709, 12.912, 22.42], [-8.163, 14.629, 22.435], [-0.407, 8.543, 22.434], [-1.27, 2.493, 22.447], [-3.864, 10.283, 22.417], [-7.322, 12.007, 22.426], [-10.776, 13.724, 22.439], [-3.829, 5.997, 24.472], [-0.401, 4.264, 24.499], [-7.286, 7.748, 24.456], [-6.439, 13.764, 24.488], [-9.896, 15.496, 24.483], [-2.993, 3.348, 24.486], [0.445, 1.622, 24.491], [-2.118, 9.407, 24.454], [-5.598, 11.162, 24.469], [-9.061, 12.862, 24.49], [-1.251, 6.832, 24.532], [2.186, 5.104, 24.545], [-4.708, 8.582, 24.488], [-8.178, 10.306, 24.514], [-11.633, 12.012, 24.531]]}, "structure_relaxed_in_r2scan": {"lattice_angstrom": [[4.319, 4.319, 0.0], [-12.957, 12.957, 0.0], [-3.891, 3.945, 42.342]], "species": ["Pt", "Pt", "Pt", "Pt", "Ti", "Pt", "Ti", "Ti", "Pt", "Pt", "Pt", "Pt", "Pt", "Ti", "Ti", "Pt", "Pt", "Pt", "Pt", "Pt", "Pt", "Pt", "Pt", "Pt", "Pt", "Pt", "Pt", "Pt", "Pt", "Pt", "As", "As", "In", "In", "In", "In", "In", "In", "In", "As", "As", "As", "As", "As", "As", "In", "In", "In", "In", "In", "In", "As", "As", "As", "As", "As", "As", "In", "In", "In", "In", "In", "In", "As", "As", "As", "As", "As", "As", "In", "In", "In", "In", "In", "In", "As", "As", "As", "As", "As", "As", "In", "In", "In", "In", "In", "In", "As", "As", "As", "As", "As", "As", "In", "In", "In", "In", "In", "In", "As", "As", "As", "As", "As", "As", "In", "In", "In", "In", "In", "In", "As", "As", "As", "As", "As", "As", "In", "In", "In", "In", "In", "In", "In", "As", "As", "As", "Pt", "Pt", "Pt", "Pt", "Pt", "Pt", "Pt", "Pt", "Pt", "Pt", "Pt", "Pt", "Pt", "Pt", "Pt", "Ti", "Pt", "Pt", "Ti", "Pt", "Ti", "Pt", "Pt", "Pt", "Ti", "Pt", "Ti", "Pt", "Pt", "Pt", "Pt", "Pt", "Pt", "Pt", "Pt", "Pt", "Pt", "Pt", "Pt", "Pt", "Pt", "Pt", "Pt", "Pt", "Pt", "Pt", "Pt", "Pt", "Pt", "Pt", "Pt", "Pt", "Pt", "Pt", "Pt", "Pt", "Pt", "Pt", "Pt", "Pt", "Ti", "Ti", "Ti", "Ti", "Ti", "Pt", "Pt", "Pt", "Pt", "Pt", "Pt", "Pt", "Pt", "Pt", "Pt", "Pt", "Pt", "Pt", "Pt", "Pt", "Pt", "Pt", "Pt", "Pt", "Pt", "Pt", "Pt", "Pt", "Pt", "Pt", "Pt", "Pt", "Pt", "Pt", "Pt", "Pt", "Pt", "Pt", "Pt", "Pt", "Pt", "Pt", "Pt", "Pt", "Pt"], "cartesian_positions_angstrom": [[0.038, 6.333, -15.957], [-7.74, 12.4, -15.884], [-4.288, 10.704, -15.895], [-1.615, 2.97, -15.908], [-2.536, 5.518, -15.907], [3.502, 4.564, -15.881], [-6.044, 7.198, -15.87], [0.931, 3.751, -15.899], [-11.206, 14.175, -15.859], [-6.958, 9.712, -15.842], [-10.352, 11.466, -15.835], [-3.46, 7.986, -15.845], [-0.783, 9.056, -15.847], [-5.171, 13.261, -15.843], [-8.603, 14.967, -15.828], [1.791, 5.505, -13.979], [-6.931, 14.044, -13.954], [-0.783, 4.652, -13.983], [2.65, 2.897, -13.937], [-6.06, 11.498, -13.935], [-9.481, 13.246, -13.902], [-1.661, 7.266, -13.92], [-3.376, 3.798, -13.917], [-2.574, 9.771, -13.896], [-5.204, 8.872, -13.86], [-7.769, 8.1, -13.846], [-12.022, 12.338, -13.762], [-8.656, 10.695, -13.701], [-4.266, 6.327, -13.702], [0.081, 2.025, -13.71], [-4.347, 10.694, -12.367], [0.042, 6.293, -12.364], [3.358, 4.527, -11.939], [-1.55, 3.215, -11.895], [-10.883, 14.429, -11.782], [-10.587, 10.84, -11.677], [-5.927, 6.766, -11.617], [-7.172, 10.815, -11.482], [-2.743, 6.804, -11.476], [-6.564, 12.986, -10.034], [-2.204, 8.907, -9.969], [-6.524, 8.727, -9.926], [-10.778, 12.722, -9.831], [-2.209, 4.644, -9.854], [2.196, 3.675, -9.803], [-4.411, 12.9, -8.461], [0.023, 4.397, -8.444], [-4.344, 8.749, -8.396], [-0.104, 8.619, -8.404], [-8.581, 12.961, -8.358], [-8.661, 17.196, -8.32], [-8.64, 10.755, -6.891], [-8.628, 15.07, -6.796], [-4.321, 6.514, -6.91], [-4.331, 10.838, -6.831], [-0.009, 2.179, -6.916], [0.015, 6.496, -6.859], [-2.16, 10.797, -5.344], [-6.478, 10.797, -5.344], [2.16, 6.478, -5.344], [-2.16, 6.478, -5.344], [-10.797, 10.797, -5.344], [2.16, 2.16, -5.344], [-6.478, 8.638, -3.818], [-6.478, 12.957, -3.818], [-2.16, 4.319, -3.818], [-2.16, 8.638, -3.818], [-10.797, 12.957, -3.818], [2.16, 4.319, -3.818], [0.0, 8.638, -2.29], [-4.319, 8.638, -2.29], [4.319, 4.319, -2.29], [0.0, 4.319, -2.29], [-4.319, 12.957, -2.29], [-8.638, 12.957, -2.29], [-4.319, 6.478, -0.764], [-4.319, 10.797, -0.764], [0.0, 2.16, -0.764], [0.0, 6.478, -0.764], [-8.638, 10.797, -0.764], [-8.638, 15.116, -0.764], [2.16, 6.478, 0.764], [-2.16, 6.478, 0.764], [-10.797, 10.797, 0.764], [2.16, 2.16, 0.764], [-2.16, 10.797, 0.764], [-6.478, 10.797, 0.764], [-2.16, 4.319, 2.29], [-2.16, 8.638, 2.29], [-10.797, 12.957, 2.29], [2.16, 4.319, 2.29], [-6.478, 8.638, 2.29], [-6.478, 12.957, 2.29], [4.319, 4.319, 3.818], [0.0, 4.319, 3.818], [-4.319, 12.957, 3.818], [-8.638, 12.957, 3.818], [0.0, 8.638, 3.818], [-4.319, 8.638, 3.818], [0.0, 2.16, 5.344], [0.0, 6.478, 5.344], [-8.638, 10.797, 5.344], [-8.638, 15.116, 5.344], [-4.319, 6.478, 5.344], [-4.319, 10.797, 5.344], [-10.823, 10.716, 6.873], [2.214, 2.074, 6.851], [-2.138, 10.895, 6.912], [-6.478, 10.772, 6.801], [2.163, 6.511, 6.937], [-2.223, 6.639, 6.866], [-2.813, 4.433, 8.268], [-10.336, 12.847, 8.329], [2.633, 4.249, 8.342], [-6.412, 12.844, 8.412], [-6.664, 8.752, 8.447], [-2.457, 8.775, 8.492], [-12.331, 13.093, 9.931], [-4.618, 9.648, 10.005], [-8.314, 11.926, 10.047], [-4.474, 12.918, 10.235], [-0.552, 8.378, 10.313], [-1.805, 5.334, 10.446], [1.398, 3.568, 10.499], [-1.546, 2.302, 10.803], [-5.543, 6.931, 10.878], [-8.191, 14.729, 10.875], [0.439, 1.631, 12.19], [-5.559, 11.17, 12.228], [-8.185, 10.315, 12.231], [-3.833, 5.938, 12.367], [-2.992, 3.394, 12.447], [-6.46, 13.733, 12.366], [-0.377, 4.238, 12.445], [-7.301, 7.703, 12.423], [-4.674, 8.568, 12.464], [-1.25, 6.873, 12.468], [-9.941, 15.467, 12.468], [-11.642, 12.042, 12.467], [-2.138, 9.433, 12.476], [-9.093, 12.891, 12.46], [2.179, 5.1, 12.584], [-6.451, 9.435, 14.355], [-7.3, 11.895, 14.325], [-4.691, 12.956, 14.323], [-9.891, 11.128, 14.381], [-2.098, 5.184, 14.452], [3.92, 4.234, 14.466], [-10.83, 13.685, 14.429], [-3.899, 10.229, 14.421], [-5.548, 6.892, 14.444], [-2.981, 7.69, 14.457], [-1.249, 2.474, 14.477], [0.454, 5.965, 14.483], [-0.403, 8.494, 14.459], [-8.148, 14.644, 14.444], [1.346, 3.416, 14.484], [2.198, 5.108, 16.4], [-11.603, 12.006, 16.372], [-1.266, 6.842, 16.406], [-4.73, 8.578, 16.374], [-8.168, 10.286, 16.316], [-0.389, 4.274, 16.464], [-9.874, 15.485, 16.43], [-3.848, 6.001, 16.428], [-7.311, 7.733, 16.38], [-6.417, 13.755, 16.374], [-2.996, 3.364, 16.446], [0.466, 1.623, 16.445], [-2.144, 9.416, 16.426], [-5.596, 11.146, 16.375], [-9.018, 12.844, 16.384], [-2.125, 5.136, 18.489], [1.351, 3.398, 18.486], [-5.576, 6.873, 18.454], [-4.707, 12.913, 18.435], [-8.15, 14.625, 18.452], [-1.264, 2.492, 18.48], [-10.761, 13.718, 18.461], [-0.407, 8.547, 18.477], [-3.87, 10.286, 18.449], [-7.302, 12.003, 18.439], [0.468, 5.969, 18.529], [3.932, 4.235, 18.527], [-2.994, 7.714, 18.514], [-6.454, 9.439, 18.494], [-9.881, 11.158, 18.489], [-1.266, 6.84, 20.452], [2.201, 5.104, 20.46], [-4.72, 8.576, 20.434], [-8.167, 10.301, 20.433], [-11.619, 12.018, 20.444], [-0.375, 4.297, 20.461], [-9.869, 15.52, 20.458], [-3.837, 6.03, 20.446], [-7.289, 7.762, 20.431], [-6.415, 13.814, 20.435], [-3.011, 3.324, 20.458], [0.453, 1.598, 20.454], [-2.152, 9.388, 20.444], [-5.6, 11.11, 20.436], [-9.045, 12.832, 20.437], [0.469, 5.97, 22.395], [3.923, 4.246, 22.391], [-2.987, 7.704, 22.375], [-6.451, 9.44, 22.371], [-9.895, 11.165, 22.385], [-2.122, 5.13, 22.43], [1.343, 3.401, 22.444], [-5.568, 6.869, 22.418], [-4.712, 12.917, 22.417], [-8.161, 14.632, 22.436], [-0.408, 8.541, 22.425], [-1.263, 2.496, 22.436], [-3.863, 10.281, 22.424], [-7.311, 12.01, 22.42], [-10.773, 13.725, 22.432], [-3.829, 5.989, 24.462], [-0.403, 4.266, 24.488], [-7.294, 7.747, 24.454], [-6.44, 13.771, 24.492], [-9.895, 15.49, 24.485], [-2.994, 3.344, 24.478], [0.439, 1.63, 24.485], [-2.12, 9.408, 24.454], [-5.598, 11.162, 24.473], [-9.055, 12.861, 24.482], [-1.251, 6.83, 24.526], [2.184, 5.102, 24.543], [-4.713, 8.577, 24.492], [-8.179, 10.306, 24.514], [-11.631, 12.021, 24.527]]}}, {"contact_face": "(110)", "contact_strains_percent": [4.2, 3.4], "area_angstrom2": 74.6, "formula": "As35In32Pt70Ti9", "electron_barrier_eV": -0.2, "hole_barrier_eV": 0.45, "interface_energy_J_per_m2": 0.34, "rough_electron_barriers_at_the_semiconductors_upper_and_lower_faces_from_the_field_in_its_middle_eV": [-0.28, -0.13], "k_mesh": [4, 4, 1], "largest_force_eV_per_angstrom": 0.086, "relaxation_settled": true, "thickest_mixed_layer_angstrom": 2.2, "contact_atoms": 79, "contact_atoms_over_3.6_angstrom_from_the_semiconductors": 47, "structure_from_the_learned_potential": {"lattice_angstrom": [[8.638, 0.0, 0.0], [0.0, 8.638, 0.0], [2.862, 1.845, 41.333]], "species": ["Ti", "Pt", "Pt", "Ti", "Ti", "Pt", "Pt", "Pt", "Pt", "Pt", "Pt", "As", "Pt", "Pt", "Pt", "As", "Pt", "Pt", "Pt", "As", "In", "In", "In", "In", "As", "As", "As", "As", "In", "In", "In", "In", "As", "As", "As", "As", "In", "In", "In", "In", "As", "As", "As", "As", "In", "In", "In", "In", "As", "As", "As", "As", "In", "In", "In", "In", "As", "As", "As", "As", "In", "In", "In", "In", "As", "As", "As", "As", "In", "In", "In", "In", "As", "As", "As", "As", "In", "In", "In", "In", "Pt", "As", "As", "Pt", "Pt", "Pt", "As", "Pt", "Pt", "Pt", "Pt", "As", "Pt", "Pt", "Pt", "Pt", "Ti", "Pt", "Pt", "Ti", "Ti", "Pt", "Pt", "Pt", "Pt", "Pt", "Pt", "Pt", "Pt", "Pt", "Pt", "Pt", "Pt", "Pt", "Pt", "Pt", "Pt", "Pt", "Pt", "Ti", "Ti", "Ti", "Pt", "Pt", "Pt", "Pt", "Pt", "Pt", "Pt", "Pt", "Pt", "Pt", "Pt", "Pt", "Pt", "Pt", "Pt", "Pt", "Pt", "Pt", "Pt", "Pt", "Pt", "Pt", "Pt", "Pt"], "cartesian_positions_angstrom": [[3.009, 3.056, -15.822], [5.713, 3.049, -15.734], [8.622, 0.271, -15.689], [8.64, 6.126, -15.666], [5.745, 0.253, -15.664], [3.032, 0.286, -15.607], [0.167, 3.278, -15.613], [2.759, 5.922, -15.576], [5.866, 6.005, -15.56], [1.491, 7.603, -13.762], [7.185, 1.794, -13.77], [6.656, 4.223, -13.774], [4.191, 4.495, -13.755], [7.092, 7.677, -13.728], [1.528, 1.705, -13.73], [1.682, 4.123, -13.709], [4.265, 7.343, -13.612], [4.313, 1.665, -13.575], [8.541, 5.564, -13.056], [8.602, 0.348, -12.324], [2.584, 6.467, -11.569], [5.946, 6.604, -11.53], [5.902, 2.081, -11.383], [2.727, 1.994, -11.348], [6.414, 4.366, -10.075], [2.234, 4.285, -10.04], [2.252, 8.523, -9.83], [6.394, 8.625, -9.822], [8.634, 4.331, -8.528], [4.332, 4.33, -8.415], [0.011, 8.64, -8.401], [4.315, 8.62, -8.221], [4.323, 6.425, -6.82], [4.321, 2.203, -6.844], [-0.0, 6.45, -6.909], [-0.001, 2.195, -6.919], [6.478, 2.16, -5.344], [6.478, 6.478, -5.344], [2.16, 2.16, -5.344], [2.16, 6.478, -5.344], [6.478, 4.319, -3.818], [6.478, 0.0, -3.818], [2.16, 4.319, -3.818], [2.16, 0.0, -3.818], [0.0, 0.0, -2.29], [0.0, 4.319, -2.29], [4.319, 0.0, -2.29], [4.319, 4.319, -2.29], [0.0, 2.16, -0.764], [0.0, 6.478, -0.764], [4.319, 2.16, -0.764], [4.319, 6.478, -0.764], [2.16, 6.478, 0.764], [2.16, 2.16, 0.764], [6.478, 6.478, 0.764], [6.478, 2.16, 0.764], [2.16, 0.0, 2.29], [2.16, 4.319, 2.29], [6.478, 0.0, 2.29], [6.478, 4.319, 2.29], [4.319, 4.319, 3.818], [4.319, 0.0, 3.818], [0.0, 4.319, 3.818], [0.0, 0.0, 3.818], [4.319, 6.478, 5.344], [4.319, 2.16, 5.344], [0.0, 6.478, 5.344], [0.0, 2.16, 5.344], [6.478, 2.173, 6.894], [6.49, 6.565, 6.805], [2.162, 2.034, 6.917], [2.143, 6.471, 6.822], [2.182, 4.31, 8.337], [6.524, 8.646, 8.419], [6.543, 4.476, 8.407], [2.118, 8.475, 8.515], [4.395, 8.012, 9.901], [4.294, 4.716, 9.882], [0.233, 4.355, 10.1], [8.562, 8.165, 10.165], [6.835, 5.947, 10.56], [2.681, 2.011, 10.916], [5.983, 2.074, 10.94], [4.276, 6.373, 12.088], [4.276, 0.643, 12.275], [4.364, 3.495, 12.275], [1.804, 6.102, 12.345], [7.272, 3.525, 12.35], [1.369, 0.633, 12.372], [1.452, 3.571, 12.386], [7.263, 0.6, 12.424], [7.221, 6.667, 12.777], [5.632, 7.75, 14.251], [8.543, 5.017, 14.257], [2.957, 5.063, 14.255], [0.159, 7.837, 14.298], [0.002, 2.098, 14.285], [5.808, 2.133, 14.291], [2.836, 2.041, 14.293], [2.897, 7.9, 14.347], [5.716, 4.886, 14.37], [1.448, 0.666, 16.138], [4.319, 6.401, 16.144], [7.212, 3.524, 16.124], [1.494, 6.43, 16.187], [4.331, 3.545, 16.157], [7.243, 0.671, 16.146], [4.315, 0.626, 16.147], [7.15, 6.383, 16.192], [1.406, 3.529, 16.131], [8.622, 4.945, 18.116], [2.865, 2.081, 18.128], [5.746, 7.834, 18.119], [5.789, 2.1, 18.127], [0.032, 7.871, 18.112], [2.903, 4.978, 18.129], [2.891, 7.857, 18.144], [5.759, 4.955, 18.153], [0.011, 2.094, 18.139], [4.323, 6.409, 19.983], [7.205, 3.528, 19.987], [1.451, 0.646, 19.977], [4.287, 0.616, 19.983], [7.176, 6.381, 19.981], [1.407, 3.498, 19.99], [1.481, 6.444, 19.986], [4.355, 3.555, 19.992], [7.246, 0.676, 19.978], [2.885, 7.859, 21.837], [5.765, 4.973, 21.818], [0.015, 2.068, 21.817], [2.911, 4.997, 21.857], [5.778, 2.081, 21.827], [0.036, 7.87, 21.856], [5.742, 7.838, 21.845], [8.636, 4.957, 21.847], [2.858, 2.059, 21.864], [1.429, 3.512, 23.793], [4.325, 0.63, 23.844], [7.178, 6.416, 23.787], [7.233, 0.641, 23.841], [1.499, 6.446, 23.834], [4.371, 3.539, 23.793], [4.342, 6.428, 23.83], [7.207, 3.482, 23.773], [1.42, 0.651, 23.874]]}, "structure_relaxed_in_r2scan": {"lattice_angstrom": [[8.638, 0.0, 0.0], [0.0, 8.638, 0.0], [2.861, 1.847, 41.229]], "species": ["Ti", "Pt", "Pt", "Ti", "Ti", "Pt", "Pt", "Pt", "Pt", "Pt", "Pt", "As", "Pt", "Pt", "Pt", "As", "Pt", "Pt", "Pt", "As", "In", "In", "In", "In", "As", "As", "As", "As", "In", "In", "In", "In", "As", "As", "As", "As", "In", "In", "In", "In", "As", "As", "As", "As", "In", "In", "In", "In", "As", "As", "As", "As", "In", "In", "In", "In", "As", "As", "As", "As", "In", "In", "In", "In", "As", "As", "As", "As", "In", "In", "In", "In", "As", "As", "As", "As", "In", "In", "In", "In", "Pt", "As", "As", "Pt", "Pt", "Pt", "As", "Pt", "Pt", "Pt", "Pt", "As", "Pt", "Pt", "Pt", "Pt", "Ti", "Pt", "Pt", "Ti", "Ti", "Pt", "Pt", "Pt", "Pt", "Pt", "Pt", "Pt", "Pt", "Pt", "Pt", "Pt", "Pt", "Pt", "Pt", "Pt", "Pt", "Pt", "Pt", "Ti", "Ti", "Ti", "Pt", "Pt", "Pt", "Pt", "Pt", "Pt", "Pt", "Pt", "Pt", "Pt", "Pt", "Pt", "Pt", "Pt", "Pt", "Pt", "Pt", "Pt", "Pt", "Pt", "Pt", "Pt", "Pt", "Pt"], "cartesian_positions_angstrom": [[3.008, 3.036, -15.844], [5.706, 3.062, -15.733], [8.627, 0.264, -15.685], [8.659, 6.113, -15.684], [5.739, 0.273, -15.687], [3.057, 0.277, -15.624], [0.143, 3.255, -15.634], [2.785, 5.946, -15.586], [5.871, 6.003, -15.568], [1.516, 7.624, -13.817], [7.22, 1.809, -13.834], [6.652, 4.253, -13.783], [4.183, 4.486, -13.789], [7.069, 7.707, -13.766], [1.533, 1.727, -13.8], [1.674, 4.161, -13.765], [4.256, 7.33, -13.62], [4.322, 1.663, -13.602], [8.536, 5.592, -13.028], [8.618, 0.327, -12.358], [2.557, 6.48, -11.596], [5.983, 6.592, -11.574], [5.934, 2.073, -11.443], [2.716, 1.99, -11.395], [6.414, 4.358, -10.067], [2.222, 4.29, -10.043], [2.231, 8.532, -9.826], [6.392, 8.62, -9.826], [8.632, 4.328, -8.534], [4.323, 4.325, -8.424], [-0.004, 8.636, -8.392], [4.311, 8.62, -8.238], [4.321, 6.424, -6.82], [4.317, 2.2, -6.838], [-0.002, 6.446, -6.898], [-0.001, 2.196, -6.907], [6.478, 2.16, -5.344], [6.478, 6.478, -5.344], [2.16, 2.16, -5.344], [2.16, 6.478, -5.344], [6.478, 4.319, -3.818], [6.478, 0.0, -3.818], [2.16, 4.319, -3.818], [2.16, 0.0, -3.818], [0.0, 0.0, -2.29], [0.0, 4.319, -2.29], [4.319, 0.0, -2.29], [4.319, 4.319, -2.29], [0.0, 2.16, -0.764], [0.0, 6.478, -0.764], [4.319, 2.16, -0.764], [4.319, 6.478, -0.764], [2.16, 6.478, 0.764], [2.16, 2.16, 0.764], [6.478, 6.478, 0.764], [6.478, 2.16, 0.764], [2.16, 0.0, 2.29], [2.16, 4.319, 2.29], [6.478, 0.0, 2.29], [6.478, 4.319, 2.29], [4.319, 4.319, 3.818], [4.319, 0.0, 3.818], [0.0, 4.319, 3.818], [0.0, 0.0, 3.818], [4.319, 6.478, 5.344], [4.319, 2.16, 5.344], [0.0, 6.478, 5.344], [0.0, 2.16, 5.344], [6.476, 2.142, 6.914], [6.495, 6.534, 6.832], [2.163, 2.012, 6.929], [2.14, 6.459, 6.843], [2.193, 4.289, 8.362], [6.515, 8.616, 8.448], [6.556, 4.443, 8.427], [2.101, 8.466, 8.531], [4.379, 8.018, 9.97], [4.306, 4.716, 9.938], [0.257, 4.352, 10.157], [8.561, 8.161, 10.239], [6.861, 5.918, 10.623], [2.686, 2.025, 10.951], [5.973, 2.066, 10.971], [4.293, 6.353, 12.158], [4.276, 0.662, 12.358], [4.372, 3.472, 12.349], [1.811, 6.086, 12.397], [7.288, 3.485, 12.426], [1.369, 0.655, 12.439], [1.454, 3.55, 12.457], [7.249, 0.618, 12.492], [7.18, 6.693, 12.823], [5.609, 7.788, 14.323], [8.541, 5.034, 14.277], [2.975, 5.043, 14.308], [0.136, 7.849, 14.344], [0.002, 2.096, 14.367], [5.792, 2.136, 14.359], [2.848, 2.039, 14.346], [2.898, 7.895, 14.413], [5.718, 4.9, 14.415], [1.446, 0.664, 16.15], [4.318, 6.398, 16.17], [7.215, 3.547, 16.129], [1.5, 6.438, 16.219], [4.337, 3.571, 16.196], [7.242, 0.675, 16.176], [4.301, 0.621, 16.192], [7.136, 6.387, 16.217], [1.4, 3.542, 16.141], [8.615, 4.956, 18.116], [2.85, 2.086, 18.117], [5.746, 7.833, 18.121], [5.806, 2.115, 18.119], [0.027, 7.875, 18.109], [2.904, 4.989, 18.13], [2.889, 7.862, 18.144], [5.767, 4.957, 18.163], [0.012, 2.107, 18.127], [4.322, 6.419, 19.956], [7.215, 3.534, 19.968], [1.448, 0.654, 19.95], [4.282, 0.624, 19.945], [7.172, 6.392, 19.966], [1.404, 3.51, 19.967], [1.482, 6.453, 19.951], [4.358, 3.556, 19.966], [7.256, 0.682, 19.95], [2.883, 7.874, 21.776], [5.764, 4.974, 21.762], [0.026, 2.067, 21.773], [2.922, 5.017, 21.798], [5.788, 2.079, 21.777], [0.046, 7.869, 21.811], [5.733, 7.846, 21.79], [8.632, 4.968, 21.796], [2.857, 2.057, 21.816], [1.437, 3.524, 23.699], [4.318, 0.628, 23.767], [7.162, 6.42, 23.702], [7.25, 0.632, 23.748], [1.516, 6.46, 23.756], [4.371, 3.538, 23.696], [4.331, 6.444, 23.762], [7.205, 3.493, 23.692], [1.428, 0.647, 23.818]]}}, {"contact_face": "(101)", "contact_strains_percent": [3.4, -6.3], "area_angstrom2": 37.3, "formula": "As16In14Pt36Ti4", "electron_barrier_eV": -0.41, "hole_barrier_eV": 0.66, "interface_energy_J_per_m2": 0.28, "k_mesh": [4, 4, 1], "largest_force_eV_per_angstrom": 0.099, "relaxation_settled": true, "thickest_mixed_layer_angstrom": 0.2, "contact_atoms": 40, "contact_atoms_over_3.6_angstrom_from_the_semiconductors": 26, "structure_from_the_learned_potential": {"lattice_angstrom": [[4.319, 4.319, 0.0], [-4.319, 4.319, 0.0], [2.512, 1.538, 38.475]], "species": ["Ti", "Pt", "Pt", "Pt", "Pt", "Pt", "Pt", "Pt", "Pt", "As", "As", "In", "In", "As", "As", "In", "In", "As", "As", "In", "In", "As", "As", "In", "In", "As", "As", "In", "In", "As", "As", "In", "In", "As", "As", "In", "In", "As", "Pt", "As", "Pt", "Pt", "Pt", "Pt", "Pt", "Ti", "Pt", "Pt", "Pt", "Pt", "Pt", "Pt", "Ti", "Pt", "Pt", "Pt", "Pt", "Pt", "Pt", "Pt", "Pt", "Ti", "Pt", "Pt", "Pt", "Pt", "Pt", "Pt", "Pt", "Pt"], "cartesian_positions_angstrom": [[-0.692, 4.736, -13.513], [-3.567, 4.722, -13.47], [2.093, 4.72, -13.461], [-0.71, 2.402, -12.276], [2.202, 2.27, -12.256], [0.668, 6.684, -12.227], [3.674, 4.286, -10.887], [0.667, 4.324, -10.86], [-2.142, 4.469, -10.378], [2.183, 6.256, -10.329], [2.15, 2.629, -9.879], [-4.005, 4.321, -8.412], [-0.289, 4.32, -8.384], [-0.01, 2.151, -6.884], [0.013, 6.488, -6.884], [-2.16, 2.16, -5.344], [2.16, 2.16, -5.344], [-2.16, 4.319, -3.818], [2.16, 4.319, -3.818], [4.319, 4.319, -2.29], [0.0, 4.319, -2.29], [0.0, 2.16, -0.764], [0.0, 6.478, -0.764], [-2.16, 2.16, 0.764], [2.16, 2.16, 0.764], [-2.16, 4.319, 2.29], [2.16, 4.319, 2.29], [4.319, 4.319, 3.818], [0.0, 4.319, 3.818], [0.0, 2.16, 5.344], [0.0, 6.478, 5.344], [2.151, 6.465, 6.84], [-2.15, 6.506, 6.88], [-2.149, 4.296, 8.357], [2.126, 4.357, 8.436], [0.023, 0.242, 9.86], [-0.053, 4.065, 9.972], [-1.522, 6.476, 11.511], [0.287, 2.119, 11.69], [1.998, 6.417, 12.022], [0.286, 8.152, 12.497], [-1.226, 4.306, 12.668], [1.806, 4.026, 12.914], [-1.026, 1.692, 14.113], [0.294, 5.998, 14.142], [-2.588, 5.981, 14.206], [-2.549, 3.661, 15.232], [3.172, 3.609, 15.314], [0.381, 3.627, 15.328], [0.389, 1.269, 16.521], [-1.17, 5.588, 16.528], [1.789, 5.582, 16.583], [1.78, 3.216, 17.729], [0.277, 7.529, 17.749], [-1.032, 3.211, 17.76], [-2.536, 5.168, 18.912], [0.406, 5.151, 18.967], [3.156, 5.145, 18.966], [0.405, 2.805, 20.146], [-1.157, 7.12, 20.147], [-2.533, 2.785, 20.21], [1.779, 4.739, 21.372], [0.282, 0.422, 21.354], [-1.033, 4.74, 21.37], [1.779, 2.386, 22.521], [0.409, 6.676, 22.591], [-1.156, 2.353, 22.598], [0.401, 4.336, 23.798], [3.18, 4.321, 23.792], [-2.538, 4.32, 23.826]]}, "structure_relaxed_in_r2scan": {"lattice_angstrom": [[4.319, 4.319, 0.0], [-4.319, 4.319, 0.0], [2.504, 1.555, 38.508]], "species": ["Ti", "Pt", "Pt", "Pt", "Pt", "Pt", "Pt", "Pt", "Pt", "As", "As", "In", "In", "As", "As", "In", "In", "As", "As", "In", "In", "As", "As", "In", "In", "As", "As", "In", "In", "As", "As", "In", "In", "As", "As", "In", "In", "As", "Pt", "As", "Pt", "Pt", "Pt", "Pt", "Pt", "Ti", "Pt", "Pt", "Pt", "Pt", "Pt", "Pt", "Ti", "Pt", "Pt", "Pt", "Pt", "Pt", "Pt", "Pt", "Pt", "Ti", "Pt", "Pt", "Pt", "Pt", "Pt", "Pt", "Pt", "Pt"], "cartesian_positions_angstrom": [[-0.683, 4.731, -13.504], [-3.538, 4.712, -13.488], [2.098, 4.724, -13.488], [-0.696, 2.389, -12.305], [2.196, 2.274, -12.286], [0.674, 6.673, -12.271], [3.654, 4.274, -10.91], [0.686, 4.338, -10.88], [-2.149, 4.479, -10.348], [2.19, 6.286, -10.35], [2.138, 2.608, -9.878], [-4.029, 4.328, -8.415], [-0.295, 4.326, -8.396], [-0.013, 2.163, -6.874], [0.01, 6.49, -6.875], [-2.16, 2.16, -5.344], [2.16, 2.16, -5.344], [-2.16, 4.319, -3.818], [2.16, 4.319, -3.818], [4.319, 4.319, -2.29], [0.0, 4.319, -2.29], [0.0, 2.16, -0.764], [0.0, 6.478, -0.764], [-2.16, 2.16, 0.764], [2.16, 2.16, 0.764], [-2.16, 4.319, 2.29], [2.16, 4.319, 2.29], [4.319, 4.319, 3.818], [0.0, 4.319, 3.818], [0.0, 2.16, 5.344], [0.0, 6.478, 5.344], [2.155, 6.472, 6.844], [-2.151, 6.508, 6.874], [-2.112, 4.31, 8.35], [2.145, 4.355, 8.42], [0.052, 0.268, 9.841], [-0.017, 4.065, 9.978], [-1.521, 6.484, 11.563], [0.291, 2.114, 11.696], [2.048, 6.372, 11.944], [0.28, 8.086, 12.445], [-1.256, 4.309, 12.69], [1.765, 4.07, 12.927], [-1.017, 1.675, 14.106], [0.252, 5.993, 14.153], [-2.615, 5.976, 14.239], [-2.551, 3.651, 15.208], [3.152, 3.608, 15.311], [0.377, 3.617, 15.323], [0.373, 1.264, 16.517], [-1.179, 5.588, 16.535], [1.779, 5.579, 16.576], [1.769, 3.215, 17.736], [0.277, 7.527, 17.743], [-1.042, 3.209, 17.761], [-2.539, 5.162, 18.912], [0.397, 5.146, 18.968], [3.151, 5.14, 18.967], [0.405, 2.804, 20.158], [-1.162, 7.121, 20.166], [-2.548, 2.775, 20.223], [1.769, 4.739, 21.394], [0.276, 0.422, 21.379], [-1.035, 4.736, 21.378], [1.779, 2.379, 22.547], [0.394, 6.676, 22.603], [-1.17, 2.358, 22.616], [0.407, 4.343, 23.803], [3.159, 4.333, 23.817], [-2.553, 4.321, 23.867]]}}], "notes_on_the_results": {"notes": ["in cells 2 and 3 the two interfaces together are rich in the semiconductor's anions, as the search could choose among a face's endings and add atoms; a real contact with fewer to draw on could have another barrier", "at electron barriers under 0.11 eV the Fermi level is inside r²SCAN's own conduction band, whose electrons may hold the barrier up", "in 1 of its 3 cells the two crystals have mixed, so the interface isn't abrupt: the barrier there is that of the mixed layer found, and not of the contact's own crystal and face, and the interface energy includes the heat of that reaction, as far as this thin cell and short search let it go", "the search could add or remove atoms at the chemical potentials given, as if from a reservoir, and the interface energy includes what that gained; had the two crystals been their only source, with pure elements left over, the same cells would give 0.54 J/m², or less if those elements reacted in turn"]}, "run_times": ["structure search with the learned potential PET-MAD, 3 runs (70 to 232 atoms): 554 to 1,807 s each on 16 vCPUs (AMD EPYC).", "r²SCAN relaxation in our DFT code (232 atoms): 525 s on 60 vCPUs (AMD EPYC).", "r²SCAN single point in our DFT code (232 atoms): 891 s on 60 vCPUs (AMD EPYC).", "r²SCAN relaxation in our DFT code, 2 runs (70 to 146 atoms): 49 to 188 s each on 16 vCPUs (AMD EPYC).", "r²SCAN single point in our DFT code (146 atoms): 192 s on 60 vCPUs (AMD EPYC).", "r²SCAN single point in our DFT code (70 atoms): 64 s on 16 vCPUs (AMD EPYC)."]}